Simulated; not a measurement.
{"formula": "C10H10Cl6N2Os", "space_group": "Ibam", "property": "electric field gradients and quadrupole couplings", "method": {"name": "r²SCAN+rVV10", "program": "dft", "known_error": "In our tests on 74 crystals, none a known magnet or with a U, 83 quadrupole couplings lay typically 10% from the measured ones, but small ones can be far off, and in four salts with nearly degenerate d orbitals Fe's Mössbauer splittings were mostly 1.6 to 3 times too large."}, "notes": ["The gradients are for atoms at rest. Vzz is the tensor's principal value of largest size. A coupling is the size of eQVzz/h, for the isotope's tabulated quadrupole moment Q (Stone, IAEA, INDC(NDS)-0833, 2021). A site's number counts its element's sites in the structure's order. The gradients are calculated with harder PAW data than usual, which can change the gradients at elements other than Os by about a tenth.", "Spin–orbit coupling is left out, which can move the gradients at and beside Os. In our tests it moved some heavy elements' by next to nothing, and Bi's in Bi₂Se₃ by over half.", "The gradients are those of the magnetic state, whose order, uneven filling of the orbitals or slight distortion can give a site a gradient or an asymmetry that the structure's symmetry forbids. Where it makes a site's atoms differ, the largest is given. An NQR line leaves out the hyperfine field of that order, which would split it.", "Our tests had no ²H, and no ¹⁴N in a molecule. Where water or a CH₃, NH₃ or NH₄ group turns, a measured coupling is an average, and can be far smaller.", "The remaining notes are on the crystal's structure and ground state.", "Without a U, the gap in r²SCAN+rVV10 of a compound with moments on an open d shell can be several times too narrow.", "The magnetic orders were compared without spin–orbit coupling, which is strong on Os, and can change which is lowest.", "r²SCAN+rVV10 can choose the wrong magnetic order, or give one to a crystal that really has none."], "caution": "Some of these results are doubtful; see the notes after them.", "values": {"sites": {"N": {"Vzz_1e21_V_per_m2": 1.49, "asymmetry": 0.31, "isotope": "14N", "quadrupole_coupling_size_MHz": 0.737, "highest_NQR_line_MHz": 0.61}, "H1": {"Vzz_1e21_V_per_m2": 2.91, "asymmetry": 0.12, "isotope": "2H", "quadrupole_coupling_size_MHz": 0.201, "highest_NQR_line_MHz": 0.157}, "H2": {"Vzz_1e21_V_per_m2": 2.62, "asymmetry": 0.08, "isotope": "2H", "quadrupole_coupling_size_MHz": 0.181, "highest_NQR_line_MHz": 0.139}, "H3": {"Vzz_1e21_V_per_m2": 2.67, "asymmetry": 0.07, "isotope": "2H", "quadrupole_coupling_size_MHz": 0.185, "highest_NQR_line_MHz": 0.142}, "C1": {"Vzz_1e21_V_per_m2": 4.27, "asymmetry": 0.27}, "C2": {"Vzz_1e21_V_per_m2": -4.05, "asymmetry": 0.87}, "C3": {"Vzz_1e21_V_per_m2": 4.11, "asymmetry": 0.25}, "Cl1": {"Vzz_1e21_V_per_m2": 17.3, "asymmetry": 0.07, "isotope": "35Cl", "quadrupole_coupling_size_MHz": 34.2, "highest_NQR_line_MHz": 17.1}, "Cl2": {"Vzz_1e21_V_per_m2": 17.6, "asymmetry": 0.14, "isotope": "35Cl", "quadrupole_coupling_size_MHz": 34.7, "highest_NQR_line_MHz": 17.4}, "Cl3": {"Vzz_1e21_V_per_m2": 16.4, "asymmetry": 0.01, "isotope": "35Cl", "quadrupole_coupling_size_MHz": 32.3, "highest_NQR_line_MHz": 16.2}}}, "structure": {"cell": {"a": 7.108, "b": 12.754, "c": 15.696}, "sites": [["N", "8g", 0, 0.2285, 0.25], ["H", "8g", 0, 0.148, 0.25], ["H", "16k", 0.0913, 0.2303, 0.1246], ["H", "16k", 0.0984, 0.4263, 0.1196], ["Os", "4c", 0, 0, 0], ["C", "8g", 0, 0.4422, 0.25], ["C", "16k", 0.0526, 0.2786, 0.1785], ["C", "16k", 0.0533, 0.3867, 0.177], ["Cl", "8h", 0, 0, 0.1503], ["Cl", "8j", 0.1554, 0.8381, 0], ["Cl", "8j", 0.2121, 0.5836, 0]], "relaxed_in": "r²SCAN+rVV10", "starting_structure": "a measured one from the Crystallography Open Database"}, "ground_state": {"method": "r²SCAN+rVV10", "program": "dft", "energy_above_hull_meV_per_atom": 161, "magnetic_order": "antiferromagnetic"}, "notes_on_the_results": {"notes": ["By Löwdin's projections, Os's d orbitals hold 6.36 electrons, and dxy + dx²−y² − (dxz + dyz)/2 − dz² is +0.61, with z along the axis of Vzz. These counts move charge from anions to cations, so they compare only between sites with like neighbours, and to about 0.03 electron. A positive imbalance makes Vzz more positive, but uneven p orbitals, which aren't counted, often outweigh it.", "Where the asymmetry is near 1, Vzz's sign and axis say little."]}, "run_times": {"this_property": ["r²SCAN+rVV10 single point with electric field gradients, with its SCF unconverged, 2 runs (116 atoms, 32 k-points, spin-polarised, 800 eV cutoff): 45 to 79 min each on 16 vCPUs (Intel Xeon).", "r²SCAN+rVV10 single point with electric field gradients (116 atoms, 32 k-points, spin-polarised, 800 eV cutoff): 16 min on 32 vCPUs (AMD EPYC).", "r²SCAN+rVV10 single point, with its SCF unconverged (116 atoms, 32 k-points, spin-polarised): 16 min on 16 vCPUs (Intel Xeon).", "r²SCAN+rVV10 single point (116 atoms, 32 k-points, spin-polarised): 20 min on 32 vCPUs (Intel Xeon).", "Together these used 57 vCPU-hours."]}}